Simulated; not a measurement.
{"formula": "Mn4CrF10", "space_group": "R-3m", "property": "magnetic ground state among collinear orders", "method": {"name": "r²SCAN+U (U = 1.7 eV on Mn and 1 eV on Cr)", "program": "dft", "known_error": "On oxides and halides with a U in our tests, it told rightly whether a magnet has a net moment or is an antiferromagnet in 158 of 184, missed measured ordered moments by 0.3 μB on average, and gave an order to 10 of 11 that really have none. Its competing phases and elements may have used any of our builds. Put on one zero, their energies agreed within 0.13 meV per atom in nine of ten, but about one magnetic run in fifty ended in another state."}, "notes": ["The moments are spins alone, and a site's is that within a sphere whose radius is about 0.4 of its atom's shortest bond.", "A label such as Mn1 counts that element's sites, in the structure's order.", "In our tests on five chlorides and bromides, the gap in r²SCAN with a U was up to 1.5 eV too narrow. We have tested no fluoride, whose gap may be several eV too narrow."], "caution": "Some of these results are doubtful; see the notes after them.", "structure": {"cell": {"a": 3.746, "c": 42.846}, "sites": [["Mn", "6c", 0, 0, 0.2004], ["Mn", "6c", 0, 0, 0.3987], ["Cr", "3a", 0, 0, 0], ["F", "6c", 0, 0, 0.0479], ["F", "6c", 0, 0, 0.1495], ["F", "6c", 0, 0, 0.2514], ["F", "6c", 0, 0, 0.3496], ["F", "6c", 0, 0, 0.4496]], "relaxed_in": "r²SCAN+U (U = 1.7 eV on Mn and 1 eV on Cr)", "starting_structure": "a calculated one from the Alexandria database"}, "values": {"magnetic_order": "antiferromagnetic", "kind_of_order_is_decided_in_this_method": true, "net_moment_μB_per_formula_unit": 0.0, "site_moments_μB": {"Mn1": [4.35, -4.35], "Mn2": [4.27, -4.27], "Cr": [3.24, -3.24], "F2": [0.04, -0.04], "F4": [0.04, -0.04]}, "list_of_orders": [{"order": "the ground state's order (spins opposed in 1/3 of the Cr–Mn2 pairs at 3.54 Å, 1/3 of the Mn1–Mn1 pairs at 3.61 Å and 2/3 of the Mn1–Mn2 pairs at 3.61 Å)", "energy_meV_per_magnetic_atom": -4.9}, {"order": "spins opposed in 1/3 of the Cr–Mn2 pairs at 3.54 Å, 2/3 of the Mn1–Mn1 pairs at 3.61 Å and 2/3 of the Mn1–Mn2 pairs at 3.61 Å", "energy_meV_per_magnetic_atom": -4.8}, {"order": "spins opposed in 1/3 of the Cr–Mn2 pairs at 3.54 Å, 2/3 of the Mn1–Mn1 pairs at 3.61 Å and 1/3 of the Mn1–Mn2 pairs at 3.61 Å", "energy_meV_per_magnetic_atom": -4.8}, {"order": "spins opposed in all of the Cr–Mn2 pairs at 3.54 Å, all of the Mn1–Mn1 pairs at 3.61 Å and all of the Mn1–Mn2 pairs at 3.61 Å", "energy_meV_per_magnetic_atom": -1.8}, {"order": "parallel spins", "energy_meV_per_magnetic_atom": 0}, {"order": "Cr opposed to Mn (spins opposed in all of the Cr–Mn2 pairs at 3.54 Å, none of the Mn1–Mn1 pairs at 3.61 Å and none of the Mn1–Mn2 pairs at 3.61 Å)", "energy_meV_per_magnetic_atom": 0.6}]}, "ground_state": {"method": "r²SCAN+U", "program": "dft", "energy_above_hull_meV_per_atom": 62}, "notes_on_the_results": {"notes": ["By their coarse meshes of k-points, the list's energies can be several meV off.", "The lowest calculated mixture of competing phases rests on the fitted energy of Cr, with which that metal's compounds are usually off by 0.1 eV for each of its atoms, and seldom by over 0.3. Alloys and other metal-rich compounds of Cr are left out in r²SCAN+U, and one of them might lower the mixture.", "Spins are opposed in 1/3 of the Cr–Mn2 pairs at 3.54 Å and in 1/3 of the Mn1–Mn1 pairs at 3.61 Å.", "This is the lowest state found from 22 collinear starts. The list's distances and energies, per Mn or Cr atom, are from rougher runs with fewer k-points, on the structure relaxed from parallel spins. With the two compared states relaxed and with the full k-points, this state lies 5.0 meV per Mn or Cr atom below parallel spins. The list leaves out further states, from −4.8 up.", "In its magnetic order, a distortion strains the crystal by up to 0.5% and shifts atoms by up to 0.01 Å, which is averaged out in the structure that is given. Before that averaging, Cr has 8 F (2 at 2.05, 4 at 2.26 and 2 at 2.29 Å).", "The electrons with a U may settle in several states, and this is the lowest that a search found in this cell."]}}